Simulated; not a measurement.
{"formula": "AgCuO2", "space_group": "C2", "property": "orbital make-up of the electronic states", "method": {"name": "r²SCAN+U (U = 3 eV on Cu), with Löwdin's projections of the states", "program": "our DFT code", "known_error": "In our tests on eleven compounds of Cr to Ni, VASP's U, which acts on other orbitals than our DFT code's, gave the d states 1 to 9 points more of the valence edge, in one made the lowest empty state another band's, and moved the d states' centre up by up to 0.4 eV and the anion's p down by up to 0.6 in the five where those were compared, while another choice of orbitals often changes a share by 10 to 60% of itself."}, "notes": ["Our DFT code projects the states on free atoms' orbitals, made orthogonal by Löwdin's method, and our own script averages over energy, so counts and shares are approximate.", "A shell's centre is the mean energy of the middle 80% of its filled states, over all its element's atoms, and its marks are the means around their 10% and 90% points. Its count includes its share of the bonds, so a formally empty shell has one too.", "What a shell has below the lowest energy that is counted, as in the 2s bands of N, O and F, is left out, so its count can be short.", "Energies are from the valence-band top, and states are counted down to −12 eV. A shell may have gaps between its marks, so its centre is a mean and needn't be a level. Weight in a distant band can pull a mark far out, and the centre too.", "The U lowers the filled states of the shell that it acts on and raises the empty ones, so these figures depend on its size.", "The shares of the highest filled and the lowest empty state are means over any states that are degenerate with them. Those within 0.3 eV can differ, since a flatter band nearby can outweigh that state.", "The rest of the states lies in shells that aren't named, such as most elements' outer s, or in no orbital, as between the atoms. Most metals' empty p shells aren't projected on, so their neighbours' counts and shares take in part of that weight.", "The remaining notes are on the crystal's structure and ground state.", "r²SCAN+U can choose the wrong magnetic order, or give one to a crystal that really has none.", "Where Cu is beyond divalent, the gap and the moments can be false: r²SCAN with a U gave both to LaCuO₃, whose films are paramagnetic metals (Wang et al., arXiv:2504.07369, 2025)."], "caution": "The crystal's structure or ground state is in some doubt; see the notes after the results.", "structure": {"cell": {"a": 11.334, "b": 4.498, "c": 4.176, "beta": 109.89}, "sites": [["Ag", "4c", 0.1256, 0, 0.375], ["Cu", "4c", 0.1246, 0.5049, 0.8723], ["O", "2a", 0, 0.2822, 0], ["O", "2b", 0, 0.7074, 0.5], ["O", "4c", 0.2497, 0.2611, 0.2052]], "relaxed_in": "r²SCAN+U (U = 3 eV on Cu)", "starting_structure": "a calculated one from the Alexandria database"}, "values": {"filled_shells": {"Ag 4d": {"electrons_per_atom": 9.4, "centre_eV": -3.97, "lower_mark_eV": -6.1, "upper_mark_eV": -2.0}, "Cu 3d": {"electrons_per_atom": 9.2, "centre_eV": -4.31, "lower_mark_eV": -6.4, "upper_mark_eV": -2.4}, "O 2p": {"electrons_per_atom": 5.1, "centre_eV": -4.02, "lower_mark_eV": -6.7, "upper_mark_eV": -1.3}}, "shares_within_0.3_eV_of_the_valence_band_top_percent": {"O 2p": 56, "Ag 4d": 33, "Cu 3d": 6, "the rest": 5}, "shares_within_0.3_eV_of_the_conduction_band_bottom_percent": {"O 2p": 50, "Ag 4d": 36, "Cu 3d": 8, "the rest": 6}, "shares_of_the_highest_filled_state_percent": {"O 2p": 60, "Ag 4d": 33, "Cu 3d": 4, "the rest": 3}, "shares_of_the_lowest_empty_state_percent": {"O 2p": 49, "Ag 4d": 40, "Cu 3d": 3, "the rest": 9}}, "ground_state": {"method": "r²SCAN+U", "program": "our DFT code", "energy_above_hull_meV_per_atom": 36, "magnetic_order": "antiferromagnetic"}, "notes_on_the_results": {"notes": ["The remaining notes are on the crystal's structure and ground state.", "The crystal's relaxation began in space group I4_122 with 8 atoms in the primitive cell, and didn't keep that symmetry.", "Another structure of this formula, one from the Materials Project in space group P2/m, lies 18 meV per atom below the crystal.", "The electrons with a U may settle in several states, and this is the lowest that a search found in this cell.", "The crystal has moments on Ag, which has no U, and in our tests on such compounds so narrow a gap in r²SCAN+U was typically a seventh of HSE06's."]}, "run_times": {"this_property": ["Our DFT code, r²SCAN+U single point with density of states (16 atoms, 196 k-points, 1,568-point k-mesh for the density of states, spin-polarised): 3.1 min on 16 vCPUs (Intel Xeon)."]}}